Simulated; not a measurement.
{"formula": "NbVGaC", "space_group": "P6_3mc", "property": "plasma frequency and Fermi velocity", "method": {"name": "r²SCAN", "program": "The DFT code and BoltzTraP2 26.3.1", "known_error": "In our tests on 28 metals, its plasma frequencies missed the measured ones by 13% in the median and were mostly too high, most of all in the magnets Fe and FeSn, at 1.7 and 2.6 times the measured."}, "notes": ["BoltzTraP2 interpolated the bands from 364 irreducible k-points. The sums over the Fermi surface are at 300 K, without spin–orbit coupling. The plasma frequency is Drude's, unscreened. All electrons are taken to have one mean free path λ, which isn't calculated. Correlations that make electrons heavier are left out."], "structure": {"cell": {"a": 3.036, "c": 13.187}, "sites": [["Nb", "2b", "1/3", "2/3", 0], ["V", "2b", "1/3", "2/3", 0.3244], ["Ga", "2b", "1/3", "2/3", 0.6685], ["C", "2a", 0, 0, 0.4016]], "relaxed_in": "r²SCAN", "starting_structure": "a calculated one from the Open Quantum Materials Database"}, "values": {"plasma_frequency_eV": 4.02, "rms_fermi_velocity_1e5_m_per_s": 3.79, "resistivity_times_mean_free_path_1e-16_ohm_m2": 12.9, "lowest_plasma_frequency_eV": 2.64, "highest_plasma_frequency_eV": 4.56, "resistivity_times_mean_free_path_along_best_axis_1e-16_ohm_m2": 10.5, "resistivity_times_mean_free_path_along_worst_axis_1e-16_ohm_m2": 23.8}, "ground_state": {"method": "r²SCAN", "program": "dft", "energy_above_hull_meV_per_atom": 30, "magnetic_order": "none"}, "notes_on_the_results": {"notes": ["The plasma frequency is 4.56 eV in the ab plane and 2.64 along c, with a root mean square of 4.02. On their own k-mesh, these sums have 0.57 states per eV and atom at the Fermi level.", "The resistivity times λ is 10.5 × 10⁻¹⁶ Ω m² in the ab plane and 23.8 along c, with a harmonic mean of 12.9."]}, "run_times": {"this_property": ["r²SCAN single point with band energies, 2 runs (8 atoms, 507 k-points): 18 s (bands at 81 k-points) and 25 s (bands at 156 k-points) on 4 vCPUs (Intel Xeon).", "r²SCAN single point with band energies, 3 runs (8 atoms, 507 k-points): from 7 s (bands at 364 k-points) to 14 s (bands at 320 k-points) on 16 vCPUs (AMD EPYC), summing to 30 s.", "BoltzTraP2, band interpolation and Boltzmann transport, 3 runs (8 atoms, 6 bands): from 5 s (156 irreducible k-points) to 6 s (81 irreducible k-points) on 4 vCPUs (AMD EPYC), summing to 16 s.", "Together these used 12 vCPU-minutes."]}}